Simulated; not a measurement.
{"formula": "C13H3BBr6F2N2S", "space_group": "P-1", "property": "band gap", "method": {"name": "HSE06, without phonons or spin–orbit coupling, but for the values that name the coupling", "program": "dft", "known_error": ""}, "notes": ["Coordinates of k are in the reciprocal axes of the conventional cell."], "structure": {"cell": {"a": 9.103, "b": 10.638, "c": 10.609, "alpha": 114.9, "beta": 99.75, "gamma": 89.88}, "sites": [["C", "2i", 0.0049, 0.2564, 0.239], ["C", "2i", 0.0432, 0.1642, 0.8625], ["C", "2i", 0.0693, 0.3087, 0.908], ["C", "2i", 0.0838, 0.924, 0.2183], ["C", "2i", 0.0897, 0.0635, 0.2418], ["C", "2i", 0.1526, 0.2897, 0.3156], ["C", "2i", 0.2059, 0.1686, 0.3174], ["C", "2i", 0.2112, 0.3455, 0.9891], ["C", "2i", 0.206, 0.8225, 0.382], ["C", "2i", 0.2117, 0.874, 0.2832], ["C", "2i", 0.2696, 0.2234, 0.9922], ["C", "2i", 0.3606, 0.8824, 0.2595], ["C", "2i", 0.4602, 0.8371, 0.3395], ["H", "2i", -0.0085, 0.3754, 0.8835], ["H", "2i", 0.3155, 0.1558, 0.3653], ["H", "2i", 0.3891, 0.9168, 0.1835], ["B", "2i", 0.1905, 0.9578, 0.8787], ["N", "2i", 0.0325, 0.8801, 0.8069], ["N", "2i", 0.1684, 0.1146, 0.9167], ["S", "2i", 0.3787, 0.788, 0.4483], ["Br", "2i", 0.0422, 0.8025, 0.4581], ["Br", "2i", 0.1252, 0.6216, 0.792], ["Br", "2i", 0.2559, 0.464, 0.3979], ["Br", "2i", 0.3141, 0.5204, 0.0724], ["Br", "2i", 0.3358, 0.1791, 0.6628], ["Br", "2i", 0.4577, 0.2075, 0.0788], ["F", "2i", 0.2416, 0.9395, 0.9995], ["F", "2i", 0.2887, 0.9096, 0.7849]], "relaxed_in": "r²SCAN+rVV10", "starting_structure": "a measured one from the Crystallography Open Database"}, "values": {"band_gap_eV": 1.89, "gap_type": "indirect", "valence_top_at": "zone-boundary point k = (0.5, 0, −0.5)", "conduction_bottom_at": "zone-boundary point k = (0.5, 0.5, −0.5)", "least_direct_gap_eV": 1.93, "least_direct_gap_at": "zone-boundary point k = (0.5, 0, −0.5)", "band_gap_with_spin_orbit_eV": 1.89}, "ground_state": {"method": "r²SCAN+rVV10", "program": "dft", "energy_above_hull_meV_per_atom": 268, "band_gap_eV": 1.4, "magnetic_order": "none"}, "notes_on_the_results": {"notes": ["Spin–orbit coupling doesn't change the gap in r²SCAN on this structure, and so is taken not to change HSE06's."]}, "run_times": {"this_property": ["HSE06 single point with band energies (56 atoms, 8 k-points, bands at 6 k-points): 77 s on 32 vCPUs (Intel Xeon).", "r²SCAN single point, 2 runs (56 atoms): 18 s (12 k-points) and 38 s (48 k-points) on 16 vCPUs (Intel Xeon).", "r²SCAN single point with band energies, 3 runs (56 atoms, 12 k-points): from 74 s (bands at 60 k-points) to 91 s (bands at 77 k-points) on 16 vCPUs (Intel Xeon), summing to 4.1 min.", "r²SCAN+SOC single point with band energies (56 atoms, 12 k-points, with a search for the band edges over many further k-points): 99 s on 16 vCPUs (Intel Xeon).", "Together these used 2.5 vCPU-hours.", "Of these, the runs added for a study of the band edges with spin–orbit coupling (methods run: r²SCAN, r²SCAN+SOC) used 1.8 vCPU-hours.", "A calculation may also rest on runs that weren't added for it."]}}